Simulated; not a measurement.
{"formula": "Ba2Au6ZnSn", "space_group": "C2/m", "property": "optical response and colour of a metal", "method": {"name": "r²SCAN", "program": "dft", "known_error": "In our tests on 21 metals, its reflectance near 633 nm missed the measured one by 4 percentage points in the median, but by 19 to 28 in copper, TiN and AuAl₂, and in an earlier test by 38 in VN."}, "notes": ["The spectrum is that of independent particles, without local fields or spin–orbit coupling. The free electrons' damping isn't calculated, but taken as 0.1 eV. The transitions between bands are smeared by 0.1 eV, and their lifetimes, which would smooth peaks and dips, are left out.", "A reflectance is a flat surface's at normal incidence, and the colour is that of its mirror reflection in daylight. They and ε are means over polarisations. The film is free-standing and has that mean ε, and the sunlight is AM1.5G. The sphere is far smaller than the wavelength, and a value for a range is a mean over photon energy.", "r²SCAN puts the filled d bands of Au too high, so any transitions from them begin too low, in a true metal by some tenths of an eV.", "The lowest plasmon is taken as the first energy at which ε₁ rises through zero with an ε₂ under 2, or under 5 if that zero is sharp. The strongest peak of energy loss can lie far higher. Over 8 eV ε₁ often grazes zero, so the plasmon can be many eV wide, and another zero could have counted. Its energy hasn't been tested against measurement."], "values": {"unscreened_plasma_energy_of_free_electrons_eV": 3.36, "least_unscreened_plasma_energy_over_polarisations_eV": 2.41, "polarisation_of_plasmon_and_onset": "in the direction in which the crystal conducts best", "lowest_plasmon_eV": 9.31, "interband_onset_eV": null, "reflectance_percent": {"450 nm": 57, "550 nm": 61, "633 nm": 62, "650 nm": 63}, "permittivity_at_633_nm": {"ε1": -7.6, "ε2": 16}, "interband_ε2": {"0.5 eV": 74, "0.75 eV": 54, "1 eV": 39, "1.25 eV": 27, "1.5 eV": 21, "2 eV": 15, "3 eV": 6.1, "5 eV": 4.5}, "plasmonic_quality_−ε1/ε2_at_633_nm": 0.47, "colour_CIELAB": {"L*": 83, "a*": -1, "b*": 5, "C*": 5}, "sunlight_absorbed_by_an_opaque_piece_percent": 37, "daylight_through_a_10_nm_film_percent": 31, "width_of_hyperbolic_range_eV": 0.0, "absorption_of_a_small_sphere_in_water_um2_per_um3": {"400 to 700 nm": 28, "700 to 1350 nm": 5.1}, "mean_interband_ε2_from_800_to_2500_nm": 41}, "structure": {"cell": {"a": 12.604, "b": 6.298, "c": 8.466, "beta": 129.57}, "sites": [["Ba", "4i", 0.2508, 0, 0.6984], ["Au", "4i", 0.2453, 0, 0.119], ["Au", "8j", 0.0275, 0.2388, 0.7819], ["Zn", "2a", 0, 0, 0], ["Sn", "2d", 0, 0.5, 0.5]], "relaxed_in": "r²SCAN", "starting_structure": "a calculated one from the Alexandria database"}, "ground_state": {"method": "r²SCAN", "program": "dft", "energy_above_hull_meV_per_atom": 74, "magnetic_order": "none"}, "notes_on_the_results": {"notes": ["The free electrons' plasma energy is 3.36 eV (4.0 at 21° from c, 3.5 along b and 2.4 at 19° from a). The plasmon is given for light polarised in the direction in which the crystal conducts best. That polarisation's ε₁ first rises through zero at 4.21 eV, but with an ε₂ of 4.0 that is too damped to count as a plasmon. With such a loss a zero counts only if its width is under a fifth of its energy, and this one's width is more than that energy. The lowest zero that is sharp, or has little loss, is the plasmon at 9.31 eV.", "For light polarised in the direction in which the crystal conducts best, the ε₂ of the transitions between bands is already over 1 at 0.3 eV, the lowest energy that is looked at, so no onset is given. A clear window, in which it stays under 1 just above the plasmon, is looked for only where the plasmon lies under 5 eV.", "At 633 nm, by axis, ε is −11 + 11i nearly perpendicular to the ab plane, −9.2 + 21i along b and −2.5 + 16i at 7° from a. Depending on the polarisation, the reflectance runs from 54 to 69%, a contrast of 15 points.", "The absorption of a small sphere of it in water has no strong, clear peak between 0.5 and 5 eV, but rises to 78 μm² per μm³ by 5 eV. The sphere's plasmon needs ε₁ near −3.5 and a small ε₂.", "From 4.13 eV to 5.79 eV, ε₁ is negative for one polarisation and positive for another, and that is the widest of several such stretches. But to count as hyperbolic it has to be larger in size than ε₂ in both, and no such range is 0.05 eV wide. Within that stretch it comes nearest at 4.60 eV, where ε is −1.3 + 4.8i along b and 0.71 + 4.4i at 4° from c."]}, "run_times": {"this_property": ["r²SCAN single point with independent-particle optics (10 atoms, 245 k-points, 163 bands, k·p interpolation between the k-points): 37 s on 16 vCPUs (AMD EPYC)."]}}